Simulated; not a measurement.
{"formula": "LiTaMo2O6", "space_group": "R3", "property": "relaxed structure and formation energy", "method": {"name": "r²SCAN+U (U = 2.7 eV on Mo)", "program": "our DFT code", "known_error": "On oxides and halides with a U in our tests, it missed measured formation enthalpies by 0.03 eV per atom and volumes by 1% on average. Its competing phases and elements may have used any of our builds. Put on one zero, their energies agreed within 0.13 meV per atom in nine of ten, but about one magnetic run in fifty ended in another state."}, "notes": ["The values with spin–orbit coupling rest on a further run, with no atom moved and the spins started along c. All the others leave it out.", "The hull is built from a list of measured and predicted phases of these elements, in the same method. Most of those were relaxed by a learned potential and then loosely by DFT, which in a few left the potential's cell as it was.", "The energies of the metals with a U, and of O₂, F₂ and Cl₂, each have a shift that is fitted to measured formation enthalpies.", "A label such as Mo1 counts that element's sites, in the structure's order.", "The formation energy is relative to bcc Li, bcc Ta, Mo's fitted energy and O₂'s fitted energy.", "Our list of phases has no other structure of this formula, so none was compared.", "In r²SCAN+U, our DFT code puts Mo₂O₃, of which our lists have no measured sample, 0.2 eV per Mo below a mixture of Mo and MoO₂, with the metal at its fitted energy. VASP, whose U acts on other orbitals, puts it 0.1 eV above. So the energy of a reaction in which trivalent Mo changes its valence is unsure by a few tenths of an eV per Mo, which can bear on the energy above the hull. The U also works against Mo–Mo bonds, and removes the pairs of MoO₂'s measured structure.", "Its gap is called direct or indirect in the zone of the magnetic cell, which is twice as large as the crystal's primitive cell and folds its bands.", "The gap in r²SCAN+U may be too narrow, but a U on Mo or W can also open a gap in a crystal that is really a metal.", "r²SCAN+U can choose the wrong magnetic order, or give one to a crystal that really has none."], "values": {"formation_energy_eV_per_atom": -2.425, "energy_above_hull_meV_per_atom": 55, "band_gap_eV": 2.88, "gap_is_direct": false, "least_direct_gap_eV": 2.97, "density_g_per_cm3": 6.66, "volume_Å3_per_atom": 11.87, "magnetic_order": "antiferromagnetic", "kind_of_order_is_decided_in_this_method": true, "net_moment_μB_per_formula_unit": 0.0, "formation_energy_with_spin_orbit_eV_per_atom": -2.423, "band_gap_with_spin_orbit_eV": 2.86, "dimensions_of_bonding": 3, "is_polar": true, "nearest_neighbours_Å": {"Ta–O": 1.92, "Li–O": 1.95, "Mo–O": 2.11}, "neighbours": {"Li": "3 O at 1.95 Å [LiO₃, with angles of 116°]", "Ta": "6 O (3 at 1.92 and 3 at 2.09 Å) [TaO₆ octahedron, angles 79 to 102°]", "Mo1": "6 O (3 at 2.12 and 3 at 2.15 Å) [MoO₆ octahedron, angles 77 to 95°]", "Mo2": "6 O (3 at 2.11 and 3 at 2.17 Å) [MoO₆ octahedron, angles 81 to 100°]", "O1": "1 Ta at 1.92 Å and 2 Mo at 2.15 and 2.17 Å", "O2": "1 Li at 1.95 Å, 1 Ta at 2.09 Å and 2 Mo at 2.11 and 2.12 Å"}, "shortest_distances_of_other_pairs_Å": {"Ta–Mo": 2.9, "Li–Mo": 3.23, "Li–Ta": 3.55, "Mo–Mo": 3.91}, "lowest_mixture_of_other_formulas": [{"formula": "Mo2O3", "space_group": "R-3c", "share_of_atoms": 0.5, "formation_energy_eV_per_atom": -1.926, "structure_is_by_analogy": true}, {"formula": "LiTaO3", "space_group": "R3c", "share_of_atoms": 0.5, "formation_energy_eV_per_atom": -3.035, "structure_is_from": "the Materials Project"}], "energy_above_that_mixture_meV_per_atom": 55}, "structure": {"cell": {"a": 5.285, "c": 14.717}, "sites": [["Li", "3a", 0, 0, 0], ["Ta", "3a", 0, 0, 0.4573], ["Mo", "3a", 0, 0, 0.2606], ["Mo", "3a", 0, 0, 0.7614], ["O", "9b", 0.0056, 0.3301, 0.5142], ["O", "9b", 0.0062, 0.7132, 0.3605]], "relaxed_in": "r²SCAN+U (U = 2.7 eV on Mo)", "before_relaxation": {"source": "a calculated one from the Alexandria database", "space_group": "R3", "cell": {"a": 5.37, "c": 15.012}, "sites": [["Li", "3a", 0, 0, 0], ["Ta", "3a", 0, 0, 0.4494], ["Mo", "3a", 0, 0, 0.2525], ["Mo", "3a", 0, 0, 0.7545], ["O", "9b", 0.0035, 0.3272, 0.506], ["O", "9b", 0.0056, 0.7148, 0.3541]]}}, "notes_on_the_results": {"notes": ["DFT reaches this structure both by itself and after a learned potential has taken the relaxation's first steps. No distortion of lower symmetry was looked for, except any that an order of spins or orbitals brings, so the crystal may be unstable against one.", "Through its 3 O, Li shares corners with 3 Ta and 6 Mo. Through its 6 O, Ta shares a face with 1 Mo, edges with 3 Mo, and corners with 3 Li and 3 Mo. Through its 6 O, Mo1 shares a face with 1 Ta, and corners with 3 Li, 3 Ta and 6 Mo (Mo–O–Mo 130 to 136°). Through its 6 O, Mo2 shares edges with 3 Ta, and corners with 3 Li and 6 Mo (Mo–O–Mo 130 to 136°).", "Occupations of the d shells' natural orbitals, out of 1 for each spin, with U = 2.7 eV on Mo: Mo1, majority 0.98 × 2, 0.96, 0.29 × 2 and minority 0.25 × 2, 0.12, 0.09 × 2; Mo2, majority 0.97 × 3, 0.29 × 2 and minority 0.25 × 2, 0.11 × 2, 0.09."]}, "run_times": {"relaxation_and_ground_state": ["The learned potential PET-MAD, first guess at the structure, which DFT may not use (10 atoms): 12 s on 4 vCPUs (AMD EPYC).", "Our DFT code, r²SCAN+U single point, 9 runs (spin-polarised): from 14 s (10 atoms, 98 k-points, light settings) to 49 s (10 atoms, 7×7×7 k-mesh) on 4 vCPUs (Intel Xeon), summing to 3.4 min.", "Our DFT code, r²SCAN+U single point, 7 runs (spin-polarised): from 10 s (20 atoms, 54 k-points, light settings) to 32 s (20 atoms, 196 k-points) on 16 vCPUs, summing to 2.3 min.", "Our DFT code, r²SCAN+U relaxation, 4 runs (spin-polarised): from 20 s (10 atoms, 98 k-points, 8 steps) to 23 s (20 atoms, 49 k-points, 6 steps) on 16 vCPUs (Intel Xeon), summing to 85 s.", "Our DFT code, r²SCAN+U relaxation (10 atoms, 4×4×4 k-mesh, spin-polarised, 8 steps): 35 s on 4 vCPUs (Intel Xeon).", "Our DFT code, r²SCAN+U single point, 2 runs (10 atoms, 98 k-points, light settings): 18 to 37 s each on 4 vCPUs (Intel Xeon).", "Our DFT code, r²SCAN+U single point with band energies, 2 runs (20 atoms, 196 k-points, spin-polarised): 20 s (bands at 47 k-points) and 31 s (bands at 11 k-points) on 16 vCPUs.", "Our DFT code, r²SCAN+U single point with band energies (20 atoms, 32 k-points, bands at 8 k-points, spin-polarised): 21 s on 4 vCPUs (Intel Xeon).", "Our DFT code, r²SCAN+U+SOC single point with band energies (20 atoms, 32 k-points, bands at 8 k-points): 22 s on 16 vCPUs (Intel Xeon).", "Together these used 1.7 vCPU-hours."]}}